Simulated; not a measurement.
{"formula": "Ba2RhCuZn6", "space_group": "Fm-3m", "property": "Bader charges", "method": {"name": "r²SCAN, with Bader's analysis of the density", "program": "our DFT code", "known_error": "In our tests on over 100 crystals, our DFT code's and VASP's mean charges of an element differed by 0.01 e in the median, and by about 0.3 e at most, in perchlorates, where our DFT code's match a calculation with all the electrons."}, "notes": ["A Bader charge is not an oxidation state: in a salt it's usually smaller, and in an alloy it also counts how the atoms share the space.", "Our own script averages the atoms' charges, and gives any maximum of the density on a bond between two like atoms of a non-metal or metalloid to those atoms.", "Electrons between the atoms, as in an electride, count as an atom's unless the density has a maximum there."], "structure": {"cell": {"a": 9.623}, "sites": [["Ba", "8c", 0.25, 0.25, 0.25], ["Rh", "4a", 0, 0, 0], ["Cu", "4b", 0.5, 0.5, 0.5], ["Zn", "24e", 0.253, 0, 0]], "relaxed_in": "r²SCAN", "starting_structure": "a calculated one from the Alexandria database"}, "values": {"mean_charges_e": {"Ba": 1.22, "Rh": -1.08, "Cu": -0.63, "Zn": -0.12}, "mean_basin_volumes_Å3": {"Ba": 27.5, "Rh": 23.2, "Cu": 17.0, "Zn": 21.2}}, "ground_state": {"method": "r²SCAN", "program": "our DFT code", "energy_above_hull_meV_per_atom": 56, "magnetic_order": "none"}, "run_times": {"this_property": ["Our DFT code, r²SCAN single point with Bader charges (10 atoms, 432 k-points): 23 s on 4 vCPUs (AMD EPYC)."]}}